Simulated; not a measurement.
{"formula": "Nb2AuIn", "space_group": "I4/mmm", "property": "relaxed structure and formation energy", "method": {"name": "r²SCAN", "program": "our DFT code", "known_error": "On alloys and other crystals with few anions or none in our tests, it missed measured formation enthalpies by 0.05 eV per atom and volumes by 1.5% on average. Its competing phases and elements may have used any of our builds. Put on one zero, their energies agreed within 0.13 meV per atom in nine of ten, but about one magnetic run in fifty ended in another state."}, "notes": ["A learned potential took the relaxation's first steps, and DFT finished it. No distortion of lower symmetry was looked for, except any that an order of spins or orbitals brings, so the crystal may be unstable against one.", "The values with spin–orbit coupling rest on a further run, with no atom moved. All the others leave it out. In our tests on six compounds, our DFT code and VASP differed by 0.01 eV per atom on average in the coupling's effect on the formation energy.", "The hull is built from a list of measured and predicted phases of these elements, in the same method. Most of those were relaxed by a learned potential and then loosely by DFT, which in a few left the potential's cell as it was.", "In our tests the cohesive energies of 22 transition metals missed by 0.4 eV per atom on average, and a compound carries its elements' errors in proportion.", "The states at the Fermi level are averaged over about 0.1 eV.", "The formation energy is relative to bcc Nb, fcc Au and tetragonal In.", "Our list of phases has no other structure of this formula, so none was compared."], "structure": {"cell": {"a": 4.014, "c": 9.048}, "sites": [["Nb", "4d", 0, 0.5, 0.25], ["Au", "2a", 0, 0, 0], ["In", "2b", 0, 0, 0.5]], "relaxed_in": "r²SCAN", "before_relaxation": {"source": "a calculated one from the Alexandria database", "space_group": "I4/mmm", "cell": {"a": 4.039, "c": 9.104}, "sites": [["Nb", "4d", 0, 0.5, 0.25], ["Au", "2a", 0, 0, 0], ["In", "2b", 0, 0, 0.5]]}}, "values": {"formation_energy_eV_per_atom": -0.178, "energy_above_hull_meV_per_atom": 17, "cohesive_energy_eV_per_atom": 4.85, "band_gap_eV": 0.0, "states_at_fermi_level_per_eV_per_atom": 0.67, "unenhanced_sommerfeld_coefficient_mJ_per_K2_per_mol_of_atoms": 1.59, "density_g_per_cm3": 11.34, "volume_Å3_per_atom": 18.22, "magnetic_order": "none", "formation_energy_with_spin_orbit_eV_per_atom": -0.2, "band_gap_with_spin_orbit_eV": 0.0, "states_at_fermi_level_with_spin_orbit_per_eV_per_atom": 0.67, "dimensions_of_bonding": 3, "is_polar": false, "nearest_neighbours_Å": {"Au–In": 2.84, "Nb–Nb": 2.84}, "neighbours": {"Nb": "4 Nb at 2.84 Å, 4 Au at 3.02 Å and 4 In at 3.02 Å [cuboctahedron]", "Au": "4 In at 2.84 Å and 8 Nb at 3.02 Å [cuboctahedron]", "In": "4 Au at 2.84 Å and 8 Nb at 3.02 Å [cuboctahedron]"}, "lowest_mixture_of_other_formulas": [{"formula": "Nb4AuIn", "space_group": "Cmmm", "share_of_atoms": 0.577, "formation_energy_eV_per_atom": -0.149, "structure_is_from": "Alexandria"}, {"formula": "AuIn2", "space_group": "Fm-3m", "share_of_atoms": 0.231, "formation_energy_eV_per_atom": -0.312, "structure_is_from": "the Materials Project"}, {"formula": "Nb3Au2", "space_group": "I4/mmm", "share_of_atoms": 0.192, "formation_energy_eV_per_atom": -0.193, "structure_is_from": "the Materials Project"}], "energy_above_that_mixture_meV_per_atom": 17}, "notes_on_the_results": {"notes": ["No lower state came from starting with parallel or opposed spins."]}, "run_times": {"relaxation_and_ground_state": ["The learned potential PET-MAD, first guess at the structure, which DFT may not use (4 atoms): 14 s on 4 vCPUs (AMD EPYC).", "Our DFT code, r²SCAN single point, 10 runs: from 5 s (4 atoms, 432 k-points, light settings) to 16 s (8 atoms, 216 k-points, spin-polarised, light settings) on 4 vCPUs (AMD EPYC), summing to 1.7 min.", "Our DFT code, r²SCAN relaxation (4 atoms, 600 k-points, 4 steps): 10 s on 4 vCPUs (AMD EPYC).", "Our DFT code, r²SCAN relaxation (4 atoms, 3,200 k-points, 5 steps): 15 s on 16 vCPUs (AMD EPYC).", "Our DFT code, r²SCAN single point with band energies (4 atoms, 600 k-points, bands at 278 k-points): 15 s on 4 vCPUs (AMD EPYC).", "Our DFT code, r²SCAN single point with density of states (4 atoms, 2,025 k-points): 17 s on 4 vCPUs (AMD EPYC).", "Our DFT code, r²SCAN+SOC single point with density of states (4 atoms, 2,025 k-points): 15 s on 16 vCPUs (AMD EPYC).", "Together these used 19 vCPU-minutes."]}}